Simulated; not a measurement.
{"formula": "BaVSe3", "space_group": "P6_3/mmc", "property": "magnetic moments under pressure", "method": {"name": "r²SCAN, from cells of slightly less and more volume with the shape and atoms relaxed, at 0 K", "program": "dft", "known_error": "In our tests of r²SCAN on three strongly magnetic metals, the net moment's fall with pressure was within 12% of the measured one in two of them, but three times too small in YFe₂, and in 29 crystals whose d ln m/d ln V was 1 or more, another meta-GGA found no magnetic order in half, and typically differed by a factor of two in the rest."}, "notes": ["The remaining notes are on the crystal's structure and ground state.", "A real form can lie above another if it is made at high pressure or temperature. DFT can also misrank two forms, as r²SCAN puts rutile above anatase, and hcp Co above bcc.", "Without a U, r²SCAN can turn an insulating sulfide or selenide with moments into a metal, as r²SCAN did GaV₄S₈ in our tests, though most such metals had no gap in HSE06 either.", "r²SCAN can give a metal moments that are too large, or that the real one lacks, and can choose the wrong order."], "caution": "Some of these results are doubtful; see the notes after them.", "structure": {"cell": {"a": 6.983, "c": 6.024}, "sites": [["Ba", "2c", "1/3", "2/3", 0.25], ["V", "2a", 0, 0, 0], ["Se", "6h", 0.8333, 0.6666, 0.25]], "relaxed_in": "r²SCAN", "starting_structure": "a measured one from the Crystallography Open Database"}, "values": {"log_moment_slope_with_log_volume": 0.32, "hydrostatic_bulk_modulus_GPa": 44.8}, "ground_state": {"method": "r²SCAN", "program": "dft", "energy_above_hull_meV_per_atom": 21, "magnetic_order": "ferromagnetic"}, "notes_on_the_results": {"notes": ["With 2% less and more volume (steps of 0.02 in ln V), and the shape and atoms relaxed, in the same magnetic order, the pressure changes by +0.94 and −0.86 GPa, which is a bulk modulus of 44.8 GPa. Each 1% of volume changes a by 0.37% and c by 0.25%.", "The integral of the spin density's size, which is 0.48 μB per atom, changes by −0.72% when squeezed and by +0.56% when stretched, so d ln m/d ln V is 0.32. The net moment changes by +0.008 and −0.003 μB per formula unit.", "In this method a strain lowers the structure's energy, so it is mechanically unstable, and these results are for it with its symmetry kept.", "The remaining notes are on the crystal's structure and ground state.", "Another structure of this formula, one from the Materials Project in space group Cmc2_1, lies 15 meV per atom below the crystal."]}, "run_times": {"this_property": ["r²SCAN relaxation in a fixed cell, 5 runs (10 atoms, 392 k-points, spin-polarised): from 16 s (1 step) to 32 s (3 steps) on 16 vCPUs (AMD EPYC), summing to 1.8 min."]}}